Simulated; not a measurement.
{"formula": "RaAc2PtO5", "space_group": "P4/mbm", "property": "band gap", "method": {"name": "HSE06, without phonons or spin–orbit coupling, but for the values that name the coupling", "program": "dft", "known_error": "We have no test on such crystals, and in our tests on nine compounds of Pd, Pt or Ir without moments, none an oxide, fluoride or chloride, HSE06 missed the measured gap by 0.3 eV on average, either way."}, "notes": ["If this gap lies between the filled and the empty d levels of Pt, excitations within that shell can absorb light far below it.", "The change that spin–orbit coupling makes to the gap is from HSE06 made self-consistent with it.", "The remaining notes are on the crystal's structure and ground state.", "Nearly all the compounds of Ra from which the hull is built are copies of like elements' compounds, so a missing competing phase is likelier than usual."], "values": {"band_gap_eV": 3.68, "gap_type": "indirect", "valence_top_at": "Z", "conduction_bottom_at": "M", "least_direct_gap_eV": 4.05, "least_direct_gap_at": "M", "band_gap_with_spin_orbit_eV": 3.52, "least_direct_gap_with_spin_orbit_eV": 3.75}, "structure": {"cell": {"a": 7.162, "c": 6.03}, "sites": [["Ra", "2a", 0, 0, 0], ["Pt", "2d", 0, 0.5, 0], ["Ac", "4h", 0.1752, 0.6752, 0.5], ["O", "2b", 0, 0, 0.5], ["O", "8k", 0.3617, 0.8617, 0.2434]], "relaxed_in": "r²SCAN", "starting_structure": "a guess, made by putting other elements into another crystal's structure, with its cell estimated from like compounds, by learned potentials and a fit to DFT's volumes"}, "ground_state": {"method": "r²SCAN", "program": "dft", "energy_above_hull_meV_per_atom": 0, "band_gap_eV": 2.77, "band_gap_with_spin_orbit_eV": 2.63, "magnetic_order": "none"}, "run_times": {"this_property": ["HSE06 single point with band energies, 2 runs (18 atoms): 26 s (3×3×3 k-mesh, bands at 2 k-points) and 37 s (36 k-points, bands at 5 k-points) on 32 vCPUs (Intel Xeon).", "HSE06+SOC single point with band energies (18 atoms, 3×3×3 k-mesh, bands at 2 k-points): 88 min on 16 vCPUs (Intel Xeon).", "Together these used 24 vCPU-hours."]}}